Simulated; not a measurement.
{"formula": "Sc3Se2", "space_group": "R-3m", "property": "Bader charges", "method": {"name": "r²SCAN, with Bader's analysis of the density", "program": "our DFT code", "known_error": "In our tests on over 100 crystals, our DFT code's and VASP's mean charges of an element differed by 0.01 e in the median, and by about 0.3 e at most, in perchlorates, where our DFT code's match a calculation with all the electrons."}, "notes": ["Sites are numbered by element in the order of the structure's list, and are given only where an element's atoms differ by 0.05 e or more.", "A range is over the atoms of one site, which the magnetic order or its distortion makes unlike.", "A Bader charge is not an oxidation state: in a salt it's usually smaller, and in an alloy it also counts how the atoms share the space.", "Our own script averages the atoms' charges, and gives any maximum of the density on a bond between two like atoms of a non-metal or metalloid to those atoms.", "Electrons between the atoms, as in an electride, count as an atom's unless the density has a maximum there."], "caution": "The crystal's structure or ground state is in some doubt; see the notes after the results.", "values": {"mean_charges_e": {"Sc": 1.03, "Se": -1.55}, "charges_of_unlike_sites_e": {"Sc1": 1.61, "Sc2": {"from": 0.61, "to": 0.88}}, "mean_basin_volumes_Å3": {"Sc": 17.4, "Se": 28.5}}, "structure": {"cell": {"a": 3.708, "c": 27.552}, "sites": [["Sc", "3a", 0, 0, 0], ["Sc", "6c", 0, 0, 0.212], ["Se", "6c", 0, 0, 0.3929]], "relaxed_in": "r²SCAN", "starting_structure": "a calculated one from the Alexandria database"}, "ground_state": {"method": "r²SCAN", "program": "our DFT code", "energy_above_hull_meV_per_atom": 43, "magnetic_order": "ferromagnetic"}, "notes_on_the_results": {"notes": ["The remaining notes are on the crystal's structure and ground state.", "Another structure of this formula, one from Alexandria in space group Pnma, lies 23 meV per atom below the crystal.", "DFT often gives a metal weak moments that the real one lacks, so this one's may not be real."]}, "run_times": {"this_property": ["Our DFT code, r²SCAN single point with Bader charges (10 atoms, 484 k-points, spin-polarised): 6.4 min on 16 vCPUs (AMD EPYC)."]}}